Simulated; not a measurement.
{"formula": "Au6In", "space_group": "R-3", "property": "relaxed structure and formation energy", "method": {"name": "r²SCAN", "program": "dft", "known_error": "On alloys and other crystals with few anions or none in our tests, it missed measured formation enthalpies by 0.05 eV per atom and volumes by 1.5% on average. Its competing phases and elements may have used any of our builds. Put on one zero, their energies agreed within 0.13 meV per atom in nine of ten, but about one magnetic run in fifty ended in another state."}, "notes": ["A learned potential took the relaxation's first steps, and DFT finished it. No distortion of lower symmetry was looked for, except any that an order of spins or orbitals brings, so the crystal may be unstable against one.", "The values with spin–orbit coupling rest on a further run, with no atom moved. All the others leave it out.", "The hull is built from a list of measured and predicted phases of these elements, in the same method. Most of those were relaxed by a learned potential and then loosely by DFT, which in a few left the potential's cell as it was.", "In our tests the cohesive energies of 22 transition metals missed by 0.4 eV per atom on average, and a compound carries its elements' errors in proportion.", "The states at the Fermi level are averaged over about 0.1 eV.", "The formation energy is relative to fcc Au and tetragonal In.", "Our list of phases has no other structure of this formula, so none was compared."], "structure": {"cell": {"a": 12.315, "c": 2.914}, "sites": [["Au", "18f", 0.0524, 0.2421, 0.6324], ["In", "3a", 0, 0, 0]], "relaxed_in": "r²SCAN", "before_relaxation": {"source": "a calculated one from the Alexandria database", "space_group": "R-3", "cell": {"a": 12.354, "c": 2.998}, "sites": [["Au", "18f", 0.0528, 0.2425, 0.6326], ["In", "3a", 0, 0, 0]]}}, "values": {"formation_energy_eV_per_atom": -0.015, "energy_above_hull_meV_per_atom": 66, "cohesive_energy_eV_per_atom": 3.29, "band_gap_eV": 0.0, "states_at_fermi_level_per_eV_per_atom": 0.31, "unenhanced_sommerfeld_coefficient_mJ_per_K2_per_mol_of_atoms": 0.72, "density_g_per_cm3": 16.88, "volume_Å3_per_atom": 18.22, "magnetic_order": "none", "formation_energy_with_spin_orbit_eV_per_atom": -0.012, "band_gap_with_spin_orbit_eV": 0.0, "states_at_fermi_level_with_spin_orbit_per_eV_per_atom": 0.32, "dimensions_of_bonding": 3, "is_polar": false, "nearest_neighbours_Å": {"Au–Au": 2.82, "In–In": 2.91}, "neighbours": {"Au": "10 Au at 2.82 to 3.31 Å and 2 In at 2.92 and 3.28 Å", "In": "2 In at 2.91 Å and 12 Au (6 at 2.92 and 6 at 3.28 Å)"}, "lowest_mixture_of_other_formulas": [{"formula": "Au5In", "space_group": "R32", "share_of_atoms": 0.857, "formation_energy_eV_per_atom": -0.095, "structure_is_from": "Alexandria"}, {"formula": "Au", "share_of_atoms": 0.143}], "energy_above_that_mixture_meV_per_atom": 66}, "notes_on_the_results": {"notes": ["No lower state came from starting with parallel spins."]}, "run_times": {"relaxation_and_ground_state": ["The learned potential PET-MAD, first guess at the structure, which DFT may not use (7 atoms): 12 s on 4 vCPUs (Intel Xeon).", "r²SCAN single point, 5 runs (7 atoms): from 7 s (270 k-points, light settings) to 13 s (640 k-points) on 4 vCPUs (Intel Xeon), summing to 51 s.", "r²SCAN relaxation (7 atoms, 270 k-points, 6 steps): 11 s on 4 vCPUs (AMD EPYC 9R45).", "r²SCAN single point with band energies (7 atoms, 350 k-points, bands at 354 k-points): 35 s on 4 vCPUs (Intel Xeon Platinum 8488C).", "r²SCAN single point with density of states (7 atoms, 160 k-points, 1,280-point k-mesh for the density of states): 15 s on 4 vCPUs (Intel Xeon).", "r²SCAN+SOC single point with density of states (7 atoms, 160 k-points, 1,280-point k-mesh for the density of states): 38 s on 4 vCPUs (Intel Xeon 6975P-C).", "Together these used 11 vCPU-minutes."]}}